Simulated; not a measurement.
{"formula": "CsK2AcCl6", "space_group": "P2_1/c", "property": "Bader charges", "method": {"name": "r²SCAN+rVV10, with Bader's analysis of the density", "program": "our DFT code", "known_error": "In our tests on over 100 crystals, our DFT code's and VASP's mean charges of an element differed by 0.01 e in the median, and by about 0.3 e at most, in perchlorates, where our DFT code's match a calculation with all the electrons."}, "notes": ["A Bader charge is not an oxidation state: in a salt it's usually smaller, and in an alloy it also counts how the atoms share the space.", "Our own script averages the atoms' charges, and gives any maximum of the density on a bond between two like atoms of a non-metal or metalloid to those atoms.", "The values leave out spin–orbit coupling.", "The remaining notes are on the crystal's structure and ground state.", "The gap of a halide in r²SCAN+rVV10 is typically 25 to 35% too narrow, by our tests."], "caution": "The crystal's structure or ground state is in some doubt; see the notes after the results.", "structure": {"cell": {"a": 7.737, "b": 8.493, "c": 13.013, "beta": 122.6}, "sites": [["Cs", "2a", 0, 0, 0], ["K", "4e", 0.2049, 0.0562, 0.7221], ["Ac", "2d", 0.5, 0, 0.5], ["Cl", "4e", 0.1464, 0.1558, 0.4644], ["Cl", "4e", 0.2179, 0.7392, 0.3769], ["Cl", "4e", 0.4343, 0.1226, 0.2748]], "relaxed_in": "r²SCAN+rVV10", "starting_structure": "a calculated one from the Alexandria database"}, "values": {"mean_charges_e": {"Cs": 0.88, "K": 0.87, "Ac": 2.26, "Cl": -0.81}, "mean_basin_volumes_Å3": {"Cs": 39.1, "K": 22.0, "Ac": 24.6, "Cl": 38.4}}, "ground_state": {"method": "r²SCAN+rVV10", "program": "our DFT code", "energy_above_hull_meV_per_atom": 84, "magnetic_order": "none"}, "notes_on_the_results": {"notes": ["The basins leave out 6% of the cell, where the density is under 0.001 electrons per bohr³.", "The remaining notes are on the crystal's structure and ground state.", "The crystal's relaxation moved far from the starting structure."]}, "run_times": {"this_property": ["Our DFT code, r²SCAN+rVV10 single point with Bader charges (20 atoms, 60 k-points): 39 s on 16 vCPUs (Intel Xeon)."]}}